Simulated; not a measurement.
{"formula": "SrCaMnO4", "space_group": "I4mm", "property": "refractive index and optical absorption", "method": {"name": "r²SCAN+U by independent particles, moved to HSE06's gap, without excitons, local fields, phonons or spin–orbit coupling", "program": "dft", "known_error": "We have no test on magnets, and in our tests on 54 other crystals with direct gaps over 1.2 eV, it missed the refractive index measured below the gap by 3% on average."}, "notes": ["In a magnet one shift for all transitions is crude, and those within an ion's own shell, which colour many such crystals, are missing.", "The onsets share the error of HSE06's gap. In our tests on 44 magnetic insulators of 3d metals, HSE06 missed the measured gap, mostly an edge of absorption, by 0.7 eV on average, and was usually too wide.", "The remaining notes are on the crystal's structure and ground state.", "In our tests on oxides, the gap in r²SCAN with a U missed measured ones by 0.5 eV on average, and was about as often too wide as too narrow.", "r²SCAN+U can choose the wrong magnetic order, or give one to a crystal that really has none."], "caution": "Some of these results are doubtful; see the notes after them.", "values": {"refractive_index_at_long_wavelengths": 2.2, "electronic_permittivity": 4.86, "refractive_index_at_589_nm": 2.34, "refractive_index_at_589_nm_by_polarisation": {"across c": 2.35, "along c": 2.32}, "birefringence_at_long_wavelengths": 0.017, "birefringence_at_589_nm": 0.023, "abbe_number": null, "onset_of_direct_absorption_at_1_per_μm_eV": 2.67, "onset_above_band_gap_eV": 0.22, "onset_of_direct_absorption_at_10_per_μm_eV": 3.4, "direct_absorption_at_589_nm_per_μm": 0, "efficiency_of_an_ideal_solar_cell_0.5_μm_thick_by_direct_absorption_percent": 8.5}, "structure": {"cell": {"a": 3.742, "c": 12.171}, "sites": [["Sr", "2a", 0, 0, 0], ["Ca", "2a", 0, 0, 0.289], ["Mn", "2a", 0, 0, 0.648], ["O", "2a", 0, 0, 0.4855], ["O", "2a", 0, 0, 0.8037], ["O", "4b", 0, 0.5, 0.151]], "relaxed_in": "r²SCAN+U (U = 1.7 eV on Mn)", "starting_structure": "a calculated one from the Materials Project"}, "ground_state": {"method": "r²SCAN+U", "program": "dft", "energy_above_hull_meV_per_atom": 18, "magnetic_order": "antiferromagnetic"}, "notes_on_the_results": {"notes": ["Every transition is moved up by 1.15 eV, which makes the least direct gap 2.45 eV, as in HSE06. That is also its band gap.", "The transition across r²SCAN+U's least direct gap is forbidden or nearly so: its Kane energy 2|p|²/m is under 0.01 eV. The first transition at that point whose mean Kane energy is 1 eV or more lies 0.46 eV higher.", "Some polarisation reaches 1 per μm at 2.65 eV, and at 3.25 eV all of them do, a spread of 0.60 eV. By axis, it is first reached at 2.65 eV across c and 3.25 eV along c.", "Up to 9 eV, the mean ε₂, smoothed, has peaks of 4.0 at 4.1 eV, 5.4 at 5.6 eV, 4.6 at 7.0 eV and 4.1 at 8.2 eV.", "The mean index rises by 0.1562 from 656 to 486 nm, for an Abbe number of 8.6, which doesn't count, since the crystal absorbs at or near those wavelengths.", "Sunlight (AM1.5G) offers 6.8 mA/cm² above the band gap of 2.45 eV, of which a film 500 nm thick on a mirror, with no reflection at its front, absorbs 4.3. With only the radiative loss of a perfect absorber with that gap, a film's efficiency would be 8.5%.", "The order of its spins splits polarisations that the given structure makes alike, so the spread of the onsets is unsure, and the birefringence may owe something to that order."]}, "run_times": {"this_property": ["HSE06 single point with band energies (14 atoms, 36 k-points, bands at 3 k-points, spin-polarised): 30 s on 16 vCPUs (AMD EPYC).", "r²SCAN+U single point with independent-particle optics, 2 runs (14 atoms, 216 k-points, spin-polarised): 28 s (1 k-point for the optics, 48 empty bands) and 11 min (69 empty bands) on 16 vCPUs (AMD EPYC).", "Together these used 3.2 vCPU-hours."]}}